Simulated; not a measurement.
{"formula": "La3Pd4Sn6", "space_group": "Pnma", "property": "orbital make-up of the electronic states", "method": {"name": "r²SCAN, with Löwdin's projections of the states", "program": "our DFT code", "known_error": "In our tests on 61 crystals, our DFT code and VASP agreed within 0.05 eV on a centre and 1 point on a share nine times in ten, but another choice of orbitals often changes a share by 10 to 60% of itself, and typically moves a centre by 0.1 eV, or by 0.3 for an early metal's d and 0.7 for a metal's p."}, "notes": ["Our DFT code projects the states on free atoms' orbitals, made orthogonal by Löwdin's method, and our own script averages over energy, so counts and shares are approximate.", "A shell's centre is the mean energy of the middle 80% of its filled states, over all its element's atoms, and its marks are the means around their 10% and 90% points. Its count includes its share of the bonds, so a formally empty shell has one too.", "Energies are from the Fermi level, and states are counted down to −12 eV, or −17 for La 5d, Sn 5s and Sn 5p. A shell may have gaps between its marks, so its centre is a mean and needn't be a level. Weight in a distant band can pull a mark far out, and the centre too.", "Densities of states are of both spins, and are converged to about 5%, except beside narrow peaks and in dips. Those at the Fermi level are averaged over about 0.1 eV, so beside a steep edge they take in its tail.", "The rest of the states lies in shells that aren't named, such as most elements' outer s, or in no orbital, as between the atoms. Most metals' empty p shells aren't projected on, so their neighbours' counts and shares take in part of that weight.", "The d shell of La is wide enough to take in part of the neighbours' states, so its weight in the filled states and at the Fermi level can be too high.", "The f shell of La is empty in the free atom, so its count is mixed in from other states, and its weight in the filled states and at the Fermi level depends much on the projection.", "These states are calculated without spin–orbit coupling, which would split Sn 5p."], "structure": {"cell": {"a": 17.005, "b": 4.666, "c": 15.724}, "sites": [["La", "4c", 0.1173, 0.25, 0.2481], ["La", "4c", 0.1489, 0.25, 0.9824], ["La", "4c", 0.3587, 0.25, 0.117], ["Pd", "4c", 0.2094, 0.25, 0.4721], ["Pd", "4c", 0.2166, 0.25, 0.7666], ["Pd", "4c", 0.4529, 0.25, 0.5997], ["Pd", "4c", 0.4876, 0.25, 0.8803], ["Sn", "4c", 0.0529, 0.25, 0.4616], ["Sn", "4c", 0.0562, 0.25, 0.769], ["Sn", "4c", 0.2931, 0.25, 0.6195], ["Sn", "4c", 0.3121, 0.25, 0.3352], ["Sn", "4c", 0.3282, 0.25, 0.8939], ["Sn", "4c", 0.4746, 0.25, 0.4166]], "relaxed_in": "r²SCAN", "starting_structure": "a calculated one from the Materials Project"}, "values": {"filled_shells": {"La 5d": {"electrons_per_atom": 2.1, "centre_eV": -2.25, "lower_mark_eV": -6.8, "upper_mark_eV": -0.4}, "La 4f": {"electrons_per_atom": 0.2, "centre_eV": -1.55, "lower_mark_eV": -4.7, "upper_mark_eV": -0.2}, "Pd 4d": {"electrons_per_atom": 9.3, "centre_eV": -3.47, "lower_mark_eV": -4.6, "upper_mark_eV": -2.1}, "Sn 5s": {"electrons_per_atom": 1.4, "centre_eV": -7.5, "lower_mark_eV": -9.5, "upper_mark_eV": -2.6}, "Sn 5p": {"electrons_per_atom": 2.7, "centre_eV": -2.73, "lower_mark_eV": -5.8, "upper_mark_eV": -0.6}}, "states_at_the_fermi_level_per_eV_per_atom": 0.41, "mean_states_per_eV_per_atom_in_ranges_from_the_fermi_level": {"−1.5 to 0 eV": 0.59, "−0.3 to 0 eV": 0.44, "0 to 0.3 eV": 0.36, "0 to 1.5 eV": 0.45}, "shares_at_the_fermi_level_percent": {"Sn 5p": 38, "La 5d": 30, "Pd 4d": 16, "Sn 5s": 6, "La 4f": 5, "the rest": 5}, "states_at_the_fermi_level_per_eV_per_atom_of_its_element": {"La 5d": 0.53, "La 4f": 0.085, "Pd 4d": 0.21, "Sn 5s": 0.05, "Sn 5p": 0.34}}, "ground_state": {"method": "r²SCAN", "program": "our DFT code", "energy_above_hull_meV_per_atom": 0, "magnetic_order": "none"}, "notes_on_the_results": {"notes": ["Within 1.5 eV of the Fermi level the density of states, per eV and atom and averaged over about 0.1 eV, is highest (0.89) at the upper end of that range. Within 1.5 eV of the Fermi level it is lowest (0.36) at +1.00 eV."]}, "run_times": {"this_property": ["Our DFT code, r²SCAN single point with density of states (52 atoms, 72 k-points, 280-point k-mesh for the density of states): 13 min on 16 vCPUs (AMD EPYC)."]}}